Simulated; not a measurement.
{"formula": "Tl3VF6", "space_group": "R-3m", "property": "phonon spectrum", "method": {"name": "harmonic phonons by finite displacements in r²SCAN+U", "program": "Our DFT code for the forces and phonopy 4.13 for the interpolation, with our own scripts for the force constants and sums", "known_error": "In our tests of r²SCAN, 11 of 136 crystals with a measured structure had an imaginary mode, and in 7 crystals whose lowest mode was at 20i to 73i cm⁻¹, VASP's lay within 9 cm⁻¹ of it."}, "notes": ["The force constants are from frozen waves at 4 distinct wavevectors, on a superlattice that is at least 12 Å across.", "The LO–TO splitting is from Born charges and ε∞ found by perturbation theory in our DFT code with PBEsol+U, on the crystal as relaxed in PBEsol+U, with a U of 2.4 eV on V, so the longitudinal modes and the highest frequency are less sure than the rest.", "The optical frequencies at Γ are without the shift of the longitudinal modes.", "The zone's boundary is listed only where a wave doubles the cell.", "The dispersion's lines are in the reciprocal axes of the conventional cell, and run from Γ up to the wave that doubles the primitive cell. A point with * is interpolated, which is least sure for the lowest branches, and can make a real mode imaginary. At ζ = 0 the longitudinal modes have their shift for that direction.", "A negative frequency is an imaginary one.", "Wavevectors q are in the reciprocal axes of the conventional cell.", "The vibrations are calculated without spin–orbit coupling, which can shift them with such heavy atoms.", "The remaining notes are on the crystal's structure and ground state.", "In our tests on five chlorides and bromides, the gap in r²SCAN with a U was up to 1.5 eV too narrow. We have tested no fluoride, whose gap may be several eV too narrow.", "r²SCAN+U can choose the wrong magnetic order, or give one to a crystal that really has none.", "With a U, an order of the d orbitals can distort a crystal far more than it really does."], "caution": "Some of these results are doubtful; see the notes after them.", "values": {"has_imaginary_modes": null, "highest_frequency_cm-1": 544, "optical_frequencies_at_gamma_cm-1": [42, 42, 44, 44, 48, 51, 60, 60, 65, 72, 72, 76, 148, 148, 196, 196, 196, 218, 245, 257, 257, 318, 318, 453, 473, 473, 516], "highest_longitudinal_frequency_at_gamma_cm-1": 544, "frequencies_at_zone_boundary_cm-1": {"q = (0, 1/2, 1)": [-5, 32, 33, 34, 39, 41, 45, 48, 58, 63, 71, 78, 80, 84, 114, 141, 142, 200, 201, 221, 239, 252, 260, 286, 315, 376, 447, 471, 491, 510], "q = (0, 0, 3/2)": [24, 24, 35, 35, 38, 46, 48, 49, 49, 56, 56, 70, 70, 81, 131, 151, 151, 196, 196, 196, 226, 262, 262, 264, 292, 292, 484, 484, 509, 513], "q = (1/2, 0, 1/2)": [28, 28, 34, 38, 43, 43, 48, 49, 55, 70, 77, 78, 82, 86, 133, 143, 143, 201, 201, 216, 236, 249, 264, 289, 291, 299, 461, 482, 506, 540]}, "dispersion_cm-1": {"(ζ, 0, 0)": {"ζ = 0": [0, 0, 0, 42, 44, 44, 44, 48, 51, 60, 60, 65, 72, 76, 143, 148, 151, 196, 196, 196, 218, 245, 257, 261, 318, 318, 453, 473, 516, 544], "ζ = 3/4*": [25, 26, 32, 39, 39, 40, 46, 49, 50, 66, 67, 72, 79, 96, 116, 147, 147, 197, 200, 214, 221, 257, 262, 275, 290, 326, 464, 482, 508, 520], "ζ = 3/2": [-5, 32, 33, 34, 39, 41, 45, 48, 58, 63, 71, 78, 80, 84, 114, 141, 142, 200, 201, 221, 239, 252, 260, 286, 315, 376, 447, 471, 491, 510]}, "(ζ, ζ, 0)": {"ζ = 0": [0, 0, 0, 42, 44, 44, 44, 48, 51, 60, 60, 65, 72, 76, 143, 148, 151, 196, 196, 196, 218, 245, 257, 261, 318, 318, 453, 473, 516, 544], "ζ = 1/3*": [25, 27, 33, 36, 39, 44, 48, 60, 63, 67, 73, 73, 79, 101, 106, 140, 140, 202, 220, 225, 229, 236, 278, 279, 301, 339, 453, 484, 506, 514], "ζ = 1/2": [-5, 32, 33, 34, 39, 41, 45, 48, 58, 63, 71, 78, 80, 84, 114, 141, 142, 200, 201, 221, 239, 252, 260, 286, 315, 376, 447, 471, 491, 510]}, "(0, 0, ζ)": {"ζ = 0": [0, 0, 0, 42, 42, 44, 44, 48, 51, 60, 60, 67, 72, 72, 139, 148, 148, 196, 196, 196, 218, 251, 257, 257, 318, 318, 473, 473, 504, 516], "ζ = 3/4*": [16, 16, 28, 38, 38, 47, 47, 48, 49, 58, 58, 71, 71, 73, 135, 150, 150, 196, 196, 196, 222, 258, 258, 258, 306, 306, 479, 479, 506, 515], "ζ = 3/2": [24, 24, 35, 35, 38, 46, 48, 49, 49, 56, 56, 70, 70, 81, 131, 151, 151, 196, 196, 196, 226, 262, 262, 264, 292, 292, 484, 484, 509, 513]}}, "density_of_states": {"bin_width_cm-1": 40, "percent_of_modes": [15, 27, 7, 8, 3, 11, 8, 7, 2, 0, 0, 5, 7, 2], "percent_imaginary": "<0.1"}, "mean_frequency_cm-1": null, "zero_point_energy_meV_per_atom": null, "vibrational_entropy_J_per_K_mol_atoms": null, "isochoric_heat_capacity_J_per_K_mol_atoms": null}, "structure": {"cell": {"a": 6.021, "c": 18.476}, "sites": [["Tl", "3a", 0, 0, 0], ["Tl", "6c", 0, 0, 0.2198], ["V", "3b", 0, 0, 0.5], ["F", "18h", 0.1562, 0.8438, 0.5578]], "relaxed_in": "r²SCAN+U (U = 1 eV on V)", "starting_structure": "a calculated one from the Materials Cloud three-dimensional crystals database, as copied in the data set Massive Atomic Diversity"}, "ground_state": {"method": "r²SCAN+U", "program": "our DFT code", "energy_above_hull_meV_per_atom": 3, "magnetic_order": "ferromagnetic", "kind_of_order_is_decided_in_this_method": false}, "notes_on_the_results": {"notes": ["It isn't settled whether any mode is imaginary. The lowest calculated mode is 5i cm⁻¹ at q = (0, 1/2, 1). That mode's stiffness is within the calculation's noise of zero. It has 72% of its kinetic energy on Tl, 18% on F and 10% on V.", "The sums over the modes don't count as values, since they need every mode to be real, which is in doubt. With every imaginary mode taken as a real one of the same size, the sums over the zone give a mean frequency of 179 cm⁻¹, a zero-point energy of 33.3 meV per atom, and at 298 K an entropy of 40.0 and a heat capacity of 22.7 J/(K·mol of atoms). The lowest gap in the spectrum runs from 151 to 195 cm⁻¹.", "The forces are those of its calculated ferromagnetic order at 0 K.", "Its d or f orbitals are ordered, and how its modes split depends on which of their states the search found.", "The remaining notes are on the crystal's structure and ground state.", "The crystal's relaxation moved far from the starting structure.", "The crystal's relaxation began in space group Fm-3m with 10 atoms in the primitive cell, and didn't keep that symmetry.", "The magnetic order is undecided, since the lowest states are too close to rank with confidence."]}, "run_times": {"this_property": ["Our DFT code, r²SCAN+U single point (10 atoms, 128 k-points, spin-polarised): 16 s on 4 vCPUs (AMD EPYC).", "Our DFT code, r²SCAN+U single point, 34 runs (spin-polarised): from 20 s (10 atoms, 128 k-points) to 72 s (20 atoms, 64 k-points) on 16 vCPUs (AMD EPYC), summing to 23 min.", "Our DFT code, PBEsol+U single point, 4 runs (10 atoms, spin-polarised): from 6 s (25 k-points, light settings) to 9 s (4×4×4 k-mesh) on 4 vCPUs (AMD EPYC), summing to 28 s.", "Our DFT code, PBEsol+U search for the lowest filling of the orbitals, 2 runs (10 atoms, 16 k-points, spin-polarised, light settings): 4 to 64 s each on 4 vCPUs (AMD EPYC).", "Our DFT code, PBEsol+U relaxation (10 atoms, 4×4×4 k-mesh, spin-polarised, 6 steps): 12 s on 4 vCPUs (AMD EPYC).", "Our DFT code, PBEsol+U relaxation (10 atoms, 200 k-points, spin-polarised, 2 steps): 6 s on 16 vCPUs (AMD EPYC).", "Our DFT code, PBEsol+U single point with band energies, 3 runs (10 atoms, 200 k-points, spin-polarised): from 15 s (bands at 15 k-points) to 18 s (bands at 38 k-points) on 4 vCPUs (AMD EPYC), summing to 50 s.", "Our DFT code, PBEsol+U DFPT permittivity and Born charges with their ground state (10 atoms, 108 k-points, further k-points of its own for the field's response, spin-polarised): 50 s on 16 vCPUs (AMD EPYC).", "phonopy, phonon spectrum and thermal properties from given force constants (10 atoms): 3 s on 4 vCPUs (Intel Xeon).", "phonopy, phonon density of states from given force constants (10 atoms): 3 s on 4 vCPUs (Intel Xeon).", "phonopy, phonon dispersion from given force constants (10 atoms): 2 s on 4 vCPUs (Intel Xeon).", "Together these used 6.7 vCPU-hours."]}}